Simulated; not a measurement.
{"material": "amorphous Ba₀.₉Hf₀.₁O₀.₈N₀.₂ on InGaAs₂", "family": "amorphous insulators on silicon, germanium and other cubic channels", "design": {"channel": "InGaAs2", "host": "Ba", "guest": "Hf", "share": 0.1, "nitrogen": 0.2}, "method": "Our DFT code. PAW at 500 eV. The learned potential PET-MAD quenches ten periodic stacks of the insulator and the channel, which r²SCAN relaxes for up to about eight steps. They line up the two sides' potentials in r²SCAN. The insulator's edges are medians over six cells of the glass alone, which PET-MAD quenches and r²SCAN relaxes, from PBE0 with 1/ε∞ of exact exchange in a snapshot of their vibrations. The channel's are HSE06's, with spin–orbit shifts. VASP gives ε∞, the channel's lattice and those shifts.", "check_against_measurements": {"summary": "This method failed its check, against internal photoemission from one group on 12 channels and photoemission from seven groups on silicon. Between channels, a change in the insulator's conduction edge over the channel's valence edge was 0.68 eV off (root mean square), where 0.5 was allowed and predicting no change gives 0.70. A change of insulator was 0.69 eV off for electrons, against 0.64, and 0.87 for holes, against 0.92. Without silica, both were about twice as far off as predicting no change. Against internal photoemission, the conduction edges of insulators other than silica lay 0.5 eV too low on silicon, on average, and 0.5 eV too high on germanium. Barriers for holes were 0.7 eV too high on average, and Al₂O₃'s and HfO₂'s on silicon 0.9 to 2.3 eV too high. Nine of the alloy channels weren't compared, SiGe among them. The channel's gap, which the barrier for electrons subtracts, is unchecked, as are the density, the permittivity and the bonds.", "properties": {}}, "no_result": "Only 2 of the 6 cells of the glass could be calculated.", "run_times": ["r²SCAN and HSE06 on the channel's crystal in our DFT code (8 atoms): 279 s on 16 vCPUs (AMD EPYC).", "melt, quench and vibrations of the glass with PET-MAD, 6 runs (100 atoms): 1,251 to 2,420 s each on 4 vCPUs (AMD EPYC).", "r²SCAN relaxation of the glass in our DFT code, with no result, 4 runs: 714 to 1,080 s each on 16 vCPUs (AMD EPYC, Intel Xeon).", "r²SCAN relaxation of the glass in our DFT code, 2 runs (100 atoms): 775 to 2,006 s each on 16 vCPUs (Intel Xeon).", "levels of the glass in our DFT code, once with HSE06 and twice with dielectric-dependent PBE0, 2 runs (100 atoms): 525 to 745 s each on 16 vCPUs (AMD EPYC, Intel Xeon).", "melt and quench of the insulator on the channel with PET-MAD, 10 runs (219 atoms): 882 to 1,374 s each on 16 vCPUs (AMD EPYC).", "r²SCAN relaxation of the stack in our DFT code, 10 runs (219 atoms): 646 to 1,179 s each on 16 vCPUs (AMD EPYC, Intel Xeon)."]}